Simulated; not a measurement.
{"formula": "Fr3FeF6", "space_group": "Fm-3m", "property": "band gap", "method": {"name": "HSE06, without phonons or spin–orbit coupling, but for the values that name the coupling", "program": "dft", "known_error": "In our tests on 44 magnetic insulators of 3d metals, HSE06 missed the measured gap, mostly an edge of absorption, by 0.7 eV on average, and was usually too wide."}, "notes": ["Whether the gap is direct is judged in the zone of the magnetic cell, which is twice as large as the crystal's primitive cell and folds its bands.", "Excitations within a partly filled d shell can absorb light far below this gap.", "That is with the moments along c, and is only an estimate, since a magnet's band edges may be other states in the two methods.", "The remaining notes are on the crystal's structure and ground state.", "Nearly all the compounds of Fr from which the hull is built are copies of like elements' compounds, so a missing competing phase is likelier than usual.", "r²SCAN+U can choose the wrong magnetic order, or give one to a crystal that really has none."], "structure": {"cell": {"a": 9.639}, "sites": [["Fr", "4a", 0, 0, 0], ["Fr", "8c", 0.25, 0.25, 0.25], ["Fe", "4b", 0.5, 0.5, 0.5], ["F", "24e", 0.298, 0, 0]], "relaxed_in": "r²SCAN+U (U = 2.5 eV on Fe)", "starting_structure": "a guess, made by putting other elements into another crystal's structure, with its cell estimated from like compounds, by learned potentials and a fit to DFT's volumes"}, "values": {"band_gap_eV": 5.29, "gap_type": "direct", "least_direct_gap_eV": 5.29, "band_gap_with_spin_orbit_eV": 5.19, "sizes_of_the_largest_moments_within_atomic_spheres_μB": {"Fe": 4.13}}, "ground_state": {"method": "r²SCAN+U", "program": "dft", "energy_above_hull_meV_per_atom": 0, "band_gap_eV": 3.99, "band_gap_with_spin_orbit_eV": 3.89, "magnetic_order": "antiferromagnetic"}, "notes_on_the_results": {"notes": ["The gap with spin–orbit coupling is HSE06's, less the 0.10 eV that the coupling takes from the gap in r²SCAN+U on this structure."]}, "run_times": {"this_property": ["HSE06 single point with band energies (20 atoms, 16 k-points, bands at 1 k-point, spin-polarised): 24 s on 32 vCPUs (Intel Xeon)."]}}